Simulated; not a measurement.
{"formula": "YSc2SnB", "space_group": "P4/mmm", "property": "orbital make-up of the electronic states", "method": {"name": "r²SCAN, with Löwdin's projections of the states", "program": "our DFT code", "known_error": "In our tests on 61 crystals, our DFT code and VASP agreed within 0.05 eV on a centre and 1 point on a share nine times in ten, but another choice of orbitals often changes a share by 10 to 60% of itself, and typically moves a centre by 0.1 eV, or by 0.3 for an early metal's d and 0.7 for a metal's p."}, "notes": ["Our DFT code projects the states on free atoms' orbitals, made orthogonal by Löwdin's method, and our own script averages over energy, so counts and shares are approximate.", "A shell's centre is the mean energy of the middle 80% of its filled states, over all its element's atoms, and its marks are the means around their 10% and 90% points. Its count includes its share of the bonds, so a formally empty shell has one too.", "Energies are from the Fermi level, and states are counted down to −17 eV. A shell may have gaps between its marks, so its centre is a mean and needn't be a level. Weight in a distant band can pull a mark far out, and the centre too.", "Densities of states are of both spins, and are converged to about 5%, except beside narrow peaks and in dips. Those at the Fermi level are averaged over about 0.1 eV, so beside a steep edge they take in its tail.", "The rest of the states lies in shells that aren't named, such as most elements' outer s, or in no orbital, as between the atoms. Most metals' empty p shells aren't projected on, so their neighbours' counts and shares take in part of that weight.", "The d shells of Y and Sc are wide enough to take in part of the neighbours' states, so their weight in the filled states and at the Fermi level can be too high.", "These states are calculated without spin–orbit coupling, which would split Sn 5p."], "values": {"filled_shells": {"Y 4d": {"electrons_per_atom": 2.1, "centre_eV": -2.07, "lower_mark_eV": -6.2, "upper_mark_eV": -0.6}, "Sc 3d": {"electrons_per_atom": 1.7, "centre_eV": -1.49, "lower_mark_eV": -4.8, "upper_mark_eV": -0.4}, "Sn 5s": {"electrons_per_atom": 1.4, "centre_eV": -7.25, "lower_mark_eV": -7.9, "upper_mark_eV": -5.9}, "Sn 5p": {"electrons_per_atom": 3.4, "centre_eV": -1.95, "lower_mark_eV": -3.2, "upper_mark_eV": -1.0}, "B 2p": {"electrons_per_atom": 2.8, "centre_eV": -1.4, "lower_mark_eV": -3.1, "upper_mark_eV": -0.5}}, "states_at_the_fermi_level_per_eV_per_atom": 0.22, "mean_states_per_eV_per_atom_in_ranges_from_the_fermi_level": {"−1.5 to 0 eV": 0.86, "−0.3 to 0 eV": 0.27, "0 to 0.3 eV": 0.21, "0 to 1.5 eV": 0.56}, "shares_at_the_fermi_level_percent": {"Sc 3d": 53, "Y 4d": 23, "B 2p": 17, "Sn 5p": 3, "the rest": 5}, "states_at_the_fermi_level_per_eV_per_atom_of_its_element": {"Y 4d": 0.24, "Sc 3d": 0.29, "Sn 5s": 0.001, "Sn 5p": 0.029, "B 2p": 0.18}}, "structure": {"cell": {"a": 4.698, "c": 4.954}, "sites": [["Y", "1a", 0, 0, 0], ["Sc", "2e", 0, 0.5, 0.5], ["Sn", "1c", 0.5, 0.5, 0], ["B", "1b", 0, 0, 0.5]], "relaxed_in": "r²SCAN", "starting_structure": "a calculated one from the Alexandria database"}, "ground_state": {"method": "r²SCAN", "program": "our DFT code", "energy_above_hull_meV_per_atom": 89, "magnetic_order": "none"}, "notes_on_the_results": {"notes": ["Within 1.5 eV of the Fermi level the density of states, per eV and atom and averaged over about 0.1 eV, is highest (1.37) at −1.00 eV. It stays above half of that from −1.73 to −0.63 eV, which reaches beyond those 1.5 eV. Within 1.5 eV of the Fermi level it is lowest (0.18) at +0.05 eV."]}, "run_times": {"this_property": ["Our DFT code, r²SCAN single point with density of states (5 atoms, 448 k-points, 2,548-point k-mesh for the density of states): 26 s on 4 vCPUs (AMD EPYC)."]}}